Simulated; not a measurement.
{"title": "HF breaking its H–F bond, on bare Ag(111)", "sort": "an etchant's dissociation", "process": "chemical etching, by neutral molecules or atoms in a vacuum, with no ions, light or solvent", "equation": "the surface + HF(g) → F (on 1 Ag) + H (on 3 Ag)", "notation": "A star marks an atom that is bound to the rest of the solid, a dot a dangling bond, and (g) one molecule or atom in the gas.", "surface": "bare Ag(111).", "molecules": ["HF, hydrogen fluoride"], "series": [{"series": "A molecule breaks one of its bonds on a bare surface (the surface: bare Ag(111))", "what_changes": "the etchant", "here": "HF"}, {"series": "A molecule breaks one of its bonds on a bare surface (the etchant: HF)", "what_changes": "the surface and its site", "here": "bare Ag(111)"}], "method": {"slab": "The slab was cut from the bulk crystal, with 4 atomic layers. The lowest 2 are held at the bulk's places. For this record DFT relaxed all but the 32 held atoms of the slab's 64 (Ag₆₄), in a periodic cell of 11.53 by 11.53 Å at 120° (1.15 nm²) that is 22.5 Å high.", "dft": "Plane-wave PAW DFT, with a cutoff of 570 eV (around which the plane waves fade out), a 4×4 mesh of k-points shifted from Γ by 0.5 and 0.5 of a step, Gaussian smearing of 0.2 eV and a dipole correction. Each gas is one molecule in a box, at the same cutoff. Structures were converged on r²SCAN+rVV10's own forces, to 0.03 eV/Å unless a doubt says otherwise, by our optimiser, in which a learned potential only chooses the next point. Each energy is then a single point with a search for lower electronic states, magnetic ones included. The values in rev-vdW-DF2 and RPBE are such single points on r²SCAN+rVV10's structures, and not those methods' own minima or saddles. RPBE has no dispersion term, so can put a state that dispersion binds, as it does a large adsorbed molecule, far too high.", "search": "Paths were searched with the potential PET-MAD (PET-MAD-S 1.6, learned from r²SCAN without spin), with D3(BJ) added. From 1 choice of reacting atoms it relaxed 98 poses with the bonds half made, tried to climb from 4 of them to saddles, and drove the bonds from 10 other starts, and found 14 paths, repeats included. 2 of the lowest paths were then tried in DFT. The record gives one that runs downhill from the gas if there is one, and otherwise the lowest, preferring those without side reactions. Each saddle has a negative curvature in DFT, and was followed down on both sides. A lower path, or another reaction altogether, may exist. Any barrier between the gas and the path's start wasn't searched for in DFT. Beside those counts, a second search from 26 new starts, with another learned potential, offered DFT one further path. The path that is given came from it. The lowest product was sought from poses of the whole gas, and then by 418 relaxations in another learned potential, with the fragments set down at random sites or as in like cases' products. DFT relaxed 4 of the forms that those searches gave. The times that are listed leave out those searches' runs on the potentials.", "zero_point_terms": "They are harmonic, from the vibrations of 4 atoms at and around the reacting bonds, with all the others held.", "warnings": "The optimiser's points go through the program's interface for dynamics, which can warn of a trajectory's energy whenever the search jumps to an unrelated structure. A real change of electronic state at a given structure shows against its single point, and is then listed as a doubt."}, "known_errors": ["This sort of step hasn't been checked against measurements. Where 17 saddles from the same search were set against experiments, mostly for small molecules on silicon and metals, r²SCAN+rVV10's energy from the gas was off by 0.38 eV on average (70% of their mean size), and too low in 16. In a related check of 14 measured bonds of H, O, Cl and I atoms to metals, r²SCAN+rVV10 overbound by a mean 12% (28% in the four with a halogen), where RPBE erred by 5%.", "In a random 44 steps with a whole barrier, a harder search from another seed moved that by a mean 0.04 eV (3%), and lowered no highest saddle by over 0.05 eV, but in two it found only a barrier 0.3 or 0.5 eV (5 or 48%) higher. Of eight with a partial or stray path, it lowered one by 1.05 eV (75% of those barriers' mean). Of 11 with no barrier, it gave a saddle in one. ", "Energies are electronic ones, extrapolated to no smearing, with no zero-point, thermal or entropy terms and no spin–orbit coupling. They hold for this slab and coverage, and the slab's size wasn't varied for this case."], "reacting_bonds": {"mechanism_searched": "One H–F bond parts. The halves were drawn towards open atoms of the surface, but are free to end anywhere, or to part further.", "site_and_mechanism": "with F drawn to Ag and H to Ag", "bonds_to_break": ["F65–H66"], "pairs_that_the_search_drew_together": ["Ag49–F65", "Ag50–H66"]}, "outcome": "One saddle was found on the path. The lowest product found is F (on 3 Ag) + H (on 3 Ag).", "values": [{"quantity": "barrier", "definition": "The energy of the saddle less that of the path's start.", "eV": {"r²SCAN+rVV10": 1.15, "rev-vdW-DF2": 1.22, "RPBE": 1.46}, "agreement": "The slab's 2 methods with dispersion span 0.07 eV, or 6% of r²SCAN+rVV10's value.", "zero_point_term_to_add_eV": {"r²SCAN+rVV10": -0.15}}, {"quantity": "saddle's energy from the gas", "definition": "The energy of the saddle less that of the reactants apart. It's negative where the saddle lies below the gas's level.", "eV": {"r²SCAN+rVV10": 0.94, "rev-vdW-DF2": 1.08, "RPBE": 1.48}, "agreement": "The slab's 2 methods with dispersion agree on the sign, and span 0.14 eV, or 15% of r²SCAN+rVV10's value. RPBE, without dispersion, has the same sign as r²SCAN+rVV10.", "zero_point_term_to_add_eV": {"r²SCAN+rVV10": -0.15}}, {"quantity": "reverse barrier", "definition": "The energy of the saddle less that of the path's end.", "eV": {"r²SCAN+rVV10": 0.58, "rev-vdW-DF2": 0.41, "RPBE": 0.4}, "agreement": "The slab's 2 methods with dispersion span 0.17 eV, or 29% of r²SCAN+rVV10's value.", "zero_point_term_to_add_eV": {"r²SCAN+rVV10": -0.06}}, {"quantity": "adsorption energy", "definition": "The energy of the path's start less that of the reactants apart. It's negative where the gas binds, before it reacts. Only places near the reacting sites were searched.", "eV": {"r²SCAN+rVV10": -0.21, "rev-vdW-DF2": -0.13, "RPBE": 0.02}, "agreement": "The slab's 2 methods with dispersion agree on the sign, and span 0.08 eV, or 38% of r²SCAN+rVV10's value.", "zero_point_term_to_add_eV": {"r²SCAN+rVV10": 0.01}}, {"quantity": "reaction energy", "definition": "The energy of the path's end less that of the reactants apart. It's negative where the step releases energy. The product is the minimum in which this path ends, and may not be the lowest.", "eV": {"r²SCAN+rVV10": 0.36, "rev-vdW-DF2": 0.67, "RPBE": 1.08}, "agreement": "The slab's 2 methods with dispersion agree on the sign, and span 0.31 eV, or 86% of r²SCAN+rVV10's value. RPBE, without dispersion, has the same sign as r²SCAN+rVV10.", "zero_point_term_to_add_eV": {"r²SCAN+rVV10": -0.08}}, {"quantity": "reaction energy to the lowest product found", "definition": "The energy of the same bond's splitting, to the lowest product of a separate search over sites and conformers, which a learned potential proposed and DFT relaxed. No path to that product was calculated. This case's series take this value. In it F65 is bonded to Ag49, Ag53 and Ag52; H66 is bonded to Ag54, Ag50 and Ag55.", "eV": {"r²SCAN+rVV10": 0.01, "rev-vdW-DF2": 0.36, "RPBE": 0.81}, "agreement": "The slab's 2 methods with dispersion agree on the sign, and span 0.35 eV."}], "rate_constants": {"about": "log₁₀ of rates in s⁻¹ over one saddle at one site, by harmonic transition-state theory. Each takes its method's energies, and r²SCAN+rVV10's quantum vibrations of the atoms that the zero-point terms cover, with those under 50 cm⁻¹ raised to that. The spread is that of the methods with dispersion. It isn't the whole error, since tunnelling, other paths, anharmonic motion and the other atoms' entropy are left out. None is given where a barrier is too low for the theory, or from a molecule that the method binds by under 3kT. They haven't been checked against measurements, and aren't rates of growth or etching.", "tables": [{"of": "From the gas over the saddle. It's for a free site and an ideal gas at 1 Torr, and holds while adsorbed molecules mostly desorb again. None is given where they would mostly fill the site.", "rates": [{"celsius": 25, "log10_per_second": {"r²SCAN+rVV10": -10.0, "rev-vdW-DF2": -12.4, "RPBE": -19.1}, "spread_in_decades": 2.4}, {"celsius": 250, "log10_per_second": {"r²SCAN+rVV10": -4.1, "rev-vdW-DF2": -5.5, "RPBE": -9.4}, "spread_in_decades": 1.4}, {"celsius": 600, "log10_per_second": {"r²SCAN+rVV10": -0.9, "rev-vdW-DF2": -1.7, "RPBE": -4.0}, "spread_in_decades": 0.8}]}, {"of": "From the path's start over the saddle. The molecule can desorb instead, so this doesn't rank gases by how readily they react.", "rates": [{"celsius": 25, "log10_per_second": {"r²SCAN+rVV10": -5.2, "rev-vdW-DF2": -6.4, "RPBE": null}, "spread_in_decades": 1.2}, {"celsius": 250, "log10_per_second": {"r²SCAN+rVV10": 1.9, "rev-vdW-DF2": null, "RPBE": null}}]}, {"of": "Backwards from the path's end over the saddle.", "rates": [{"celsius": 25, "log10_per_second": {"r²SCAN+rVV10": 4.0, "rev-vdW-DF2": 6.8, "RPBE": 7.0}, "spread_in_decades": 2.8}, {"celsius": 250, "log10_per_second": {"r²SCAN+rVV10": 7.9, "rev-vdW-DF2": 9.5, "RPBE": 9.6}, "spread_in_decades": 1.6}, {"celsius": 600, "log10_per_second": {"r²SCAN+rVV10": 10.0, "rev-vdW-DF2": 10.9, "RPBE": 11.0}, "spread_in_decades": 0.9}]}]}, "states": {"about": "All of these are r²SCAN+rVV10's, unless a key names another method. An atom's number is its place in the cell, and a bonded neighbour is any atom within about 1.3 times the sum of the covalent radii, which at a saddle can be a mere contact. Energies count from the surface before the step, with any arriving gas far away. An imaginary wavenumber is from DFT's curvature along a direction that the optimiser's model gave, so its size is a lower limit. Stiff vibrations are the harmonic ones above 1300 cm⁻¹, of the atoms around the reacting bonds alone. Where a molecule has no bound empty level, its LUMO is a state of its box. A d band's centre is taken from 10 eV below the Fermi level to 5 eV above. The dipole is the whole cell's, and is positive where its positive end is on top.", "in_order": [{"state": "the surface before the step", "is": "a minimum", "bonded_neighbours_Å": {"Ag49": "9 Ag at 2.88 to 2.88", "Ag50": "9 Ag at 2.87 to 2.88"}, "bader_charges_e": {"Ag49": -0.02, "Ag50": -0.02}, "work_function_eV": 4.51, "d_band_centres_from_the_fermi_level_eV": {"Ag49": -4.42, "Ag50": -4.42}, "dipole_e_Å": 0.0}, {"state": "the arriving gas", "is": "a molecule of HF", "lengths_Å": {"F65–H66": 0.92}, "stiff_vibrations_per_cm": [4095], "bonded_neighbours_Å": {"F65": "H66 0.92", "H66": "F65 0.92"}, "bader_charges_e": {"F65": -0.72, "H66": 0.72}, "homo_lumo_gap_eV": {"r²SCAN+rVV10": 9.73}}, {"state": "the path's start", "is": "a minimum", "energy_eV": -0.21, "lengths_Å": {"F65–H66": 0.93, "Ag49–F65": 3.21, "Ag50–H66": 2.64}, "stiff_vibrations_per_cm": [3753], "bonded_neighbours_Å": {"Ag49": "9 Ag at 2.87 to 2.89", "Ag50": "9 Ag at 2.87 to 2.89", "F65": "H66 0.93", "H66": "F65 0.93"}, "bader_charges_e": {"Ag49": 0.0, "Ag50": -0.08, "F65": -0.75, "H66": 0.68, "sum over the atoms from the gas": -0.07}, "work_function_eV": 4.87, "dipole_e_Å": -0.22}, {"state": "the saddle", "is": "a saddle", "energy_eV": 0.94, "lengths_Å": {"F65–H66": 1.46, "Ag49–F65": 2.46, "Ag50–H66": 1.98}, "imaginary_wavenumber_per_cm": 1082, "bonded_neighbours_Å": {"Ag49": "H66 2.03, 9 Ag at 2.80 to 3.12", "Ag50": "H66 1.98, 9 Ag at 2.86 to 2.96", "F65": "none", "H66": "Ag50 1.98, Ag54 2.03, Ag49 2.03"}, "bader_charges_e": {"Ag49": 0.14, "Ag50": 0.0, "F65": -0.69, "H66": 0.11, "sum over the atoms from the gas": -0.58}, "work_function_eV": 4.87, "dipole_e_Å": -0.22, "other_bonds_since_the_reactants": "Ag54–H66 formed"}, {"state": "the path's end", "is": "a minimum", "energy_eV": 0.36, "lengths_Å": {"F65–H66": 2.46, "Ag49–F65": 2.45, "Ag50–H66": 1.76}, "bonded_neighbours_Å": {"Ag49": "H66 2.00, 9 Ag at 2.86 to 3.05", "Ag50": "H66 1.76, 9 Ag at 2.82 to 2.96", "F65": "Ag53 2.17", "H66": "Ag50 1.76, Ag54 2.00, Ag49 2.00"}, "bader_charges_e": {"Ag49": 0.21, "Ag50": 0.06, "F65": -0.72, "H66": -0.2, "sum over the atoms from the gas": -0.93}, "work_function_eV": 4.9, "dipole_e_Å": -0.24, "other_bonds_since_the_reactants": "Ag49–H66, Ag53–F65 and Ag54–H66 formed"}]}, "structures": {"about": "Positions in Å of the reacting groups and the atoms that hold them, with the vacuum along +z. The minima and saddles are r²SCAN+rVV10's. The slab is periodic in its plane, so two bonded atoms may be printed a cell apart.", "the path's start": "Ag49 -0.01 6.66 13.04; Ag50 -1.45 9.16 13.03; Ag53 2.88 6.66 13.04; Ag54 1.43 9.16 13.04; F65 0.40 8.08 15.89; H66 -0.15 8.40 15.20", "the saddle": "Ag49 -0.09 6.57 13.00; Ag50 -1.38 9.12 13.13; Ag53 2.86 6.67 13.10; Ag54 1.47 9.27 13.00; F65 1.22 7.61 14.80; H66 0.11 8.26 14.12", "the path's end": "Ag49 -0.05 6.66 13.17; Ag50 -1.54 9.21 13.04; Ag53 2.99 6.60 12.99; Ag54 1.41 9.19 13.17; F65 1.79 7.28 14.67; H66 -0.26 8.47 14.00"}, "run_times": ["search for the step's paths with the learned potential PET-MAD and D3(BJ) (66 atoms): 565 s on 16 vCPUs (AMD EPYC).", "starts for a second search with the learned potential PET-MAD and D3(BJ) (66 atoms): 204 s on 8 vCPUs (AMD EPYC).", "searches for saddles and their ends with a learned potential, and not DFT (66 atoms): 16 s on one shared H100.", "single points on a second search's paths with the learned potential PET-MAD and D3(BJ) (66 atoms): 27 s on 4 vCPUs (AMD EPYC).", "r²SCAN+rVV10 relaxation, with the learned potential PET-MAD choosing the steps, 6 runs (64 to 66 atoms): 181 to 322 s each on 16 vCPUs (AMD EPYC 9755, Intel Xeon, Intel Xeon 6975P-C, Intel Xeon Platinum 8259CL).", "r²SCAN+rVV10 single point, with a search for lower electronic states, 9 runs (64 to 66 atoms): 694 to 3,595 s each on 16 vCPUs (AMD EPYC 9755, Intel Xeon, Intel Xeon 6975P-C).", "r²SCAN+rVV10 relaxation of a molecule in the DFT code, with the learned potential PET-MAD choosing the steps (2 atoms): 11 s on 8 vCPUs (AMD EPYC).", "r²SCAN+rVV10 single point of a molecule in the DFT code, with a search for lower electronic states (2 atoms): 17 s on 8 vCPUs (AMD EPYC).", "r²SCAN+rVV10 search for saddles and their ends in the DFT code, with the learned potential PET-MAD choosing the steps (66 atoms): 4,112 s on 16 vCPUs (Intel Xeon).", "rev-vdW-DF2 single point, with a search for lower electronic states, 2 runs (64 to 66 atoms): 629 to 773 s each on 16 vCPUs (AMD EPYC 9755, Intel Xeon).", "RPBE single point, with a search for lower electronic states, 2 runs (64 to 66 atoms): 542 to 1,156 s each on 16 vCPUs (Intel Xeon, Intel Xeon 6975P-C).", "rev-vdW-DF2 single point of a molecule in the DFT code, with a search for lower electronic states (2 atoms): 9 s on 8 vCPUs (AMD EPYC).", "RPBE single point of a molecule in the DFT code, with a search for lower electronic states (2 atoms): 6 s on 8 vCPUs (AMD EPYC).", "rev-vdW-DF2 single points on 3 structures in the DFT code, with a search for lower electronic states (66 atoms): 1,834 s on 16 vCPUs (Intel Xeon).", "RPBE single points on 3 structures in the DFT code, with a search for lower electronic states (66 atoms): 1,922 s on 16 vCPUs (Intel Xeon).", "r²SCAN+rVV10 force constants by finite differences in the DFT code, 4 runs (64 to 66 atoms): 1,010 to 2,210 s each on 16 vCPUs (AMD EPYC, Intel Xeon).", "r²SCAN+rVV10 force constants by finite differences in the DFT code (2 atoms): 25 s on 8 vCPUs (AMD EPYC)."]}